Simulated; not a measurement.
{"formula": "Ag4Ga3Al", "space_group": "C2/m", "property": "optical response and colour of a metal", "method": {"name": "r²SCAN", "program": "dft", "known_error": "In our tests on 21 metals, its reflectance near 633 nm missed the measured one by 4 percentage points in the median, but by 19 to 28 in copper, TiN and AuAl₂, and in an earlier test by 38 in VN."}, "notes": ["The spectrum is that of independent particles, without local fields or spin–orbit coupling. The free electrons' damping isn't calculated, but taken as 0.1 eV. The transitions between bands are smeared by 0.1 eV, and their lifetimes, which would smooth peaks and dips, are left out.", "A reflectance is a flat surface's at normal incidence, and the colour is that of its mirror reflection in daylight. They and ε are means over polarisations. The film is free-standing and has that mean ε, and the sunlight is AM1.5G. The sphere is far smaller than the wavelength, and a value for a range is a mean over photon energy.", "r²SCAN puts the filled d bands of Ag too high, so any transitions from them begin too low, in a true metal by some tenths of an eV.", "The lowest plasmon is taken as the first energy at which ε₁ rises through zero with an ε₂ under 2, or under 5 if that zero is sharp. The strongest peak of energy loss can lie far higher. Over 8 eV ε₁ often grazes zero, so the plasmon can be many eV wide, and another zero could have counted. Its energy hasn't been tested against measurement."], "structure": {"cell": {"a": 18.598, "b": 3.008, "c": 5.031, "beta": 106.11}, "sites": [["Ag", "4i", 0.1225, 0, 0.7961], ["Ag", "4i", 0.375, 0, 0.6971], ["Ga", "2a", 0, 0, 0], ["Ga", "4i", 0.25, 0, 0.2471], ["Al", "2d", 0, 0.5, 0.5]], "relaxed_in": "r²SCAN", "starting_structure": "a calculated one from the Alexandria database"}, "values": {"unscreened_plasma_energy_of_free_electrons_eV": 7.8, "least_unscreened_plasma_energy_over_polarisations_eV": 6.86, "polarisation_of_plasmon_and_onset": "in the direction in which the crystal conducts best", "lowest_plasmon_eV": 10.67, "interband_onset_eV": null, "reflectance_percent": {"450 nm": 80, "550 nm": 80, "633 nm": 79, "650 nm": 79}, "permittivity_at_633_nm": {"ε1": -24, "ε2": 22}, "interband_ε2": {"0.5 eV": 85, "0.75 eV": 57, "1 eV": 48, "1.25 eV": 42, "1.5 eV": 28, "2 eV": 21, "3 eV": 7.3, "5 eV": 3.4}, "plasmonic_quality_−ε1/ε2_at_633_nm": 1.1, "colour_CIELAB": {"L*": 91, "a*": 0, "b*": -1, "C*": 1}, "sunlight_absorbed_by_an_opaque_piece_percent": 19, "daylight_through_a_10_nm_film_percent": 17, "width_of_hyperbolic_range_eV": 0.0, "absorption_of_a_small_sphere_in_water_um2_per_um3": {"400 to 700 nm": 8.0, "700 to 1350 nm": 2.4}, "mean_interband_ε2_from_800_to_2500_nm": 49}, "ground_state": {"method": "r²SCAN", "program": "dft", "energy_above_hull_meV_per_atom": 75, "magnetic_order": "none"}, "notes_on_the_results": {"notes": ["The free electrons' plasma energy is 7.80 eV (8.3 along b, 8.2 at 3° from c and 6.9 nearly perpendicular to the bc plane). The plasmon is given for light polarised in the direction in which the crystal conducts best. With the transitions between bands, the lowest plasmon lies at 10.67 eV, where that polarisation's ε₁ rises through zero and ε₂, with the free electrons' part, is 1.4.", "For light polarised in the direction in which the crystal conducts best, the ε₂ of the transitions between bands is already over 1 at 0.3 eV, the lowest energy that is looked at, so no onset is given. A clear window, in which it stays under 1 just above the plasmon, is looked for only where the plasmon lies under 5 eV.", "At 633 nm, by axis, ε is −32 + 16i along c, −30 + 20i along b and −11 + 30i perpendicular to the bc plane. Depending on the polarisation, the reflectance runs from 67 to 86%, a contrast of 19 points.", "The absorption of a small sphere of it in water has no strong, clear peak between 0.5 and 5 eV, but rises to 163 μm² per μm³ by 5 eV. The sphere's plasmon needs ε₁ near −3.5 and a small ε₂."]}, "run_times": {"this_property": ["r²SCAN single point with independent-particle optics (8 atoms, 480 k-points, 240-point k-mesh for the optics, 102 bands, k·p interpolation between the k-points): 95 s on 4 vCPUs (AMD EPYC)."]}}